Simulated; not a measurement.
{"formula": "ScRu2Al2", "space_group": "P4/mbm", "property": "Bader charges", "method": {"name": "r²SCAN, with Bader's analysis of the density", "program": "our DFT code", "known_error": "In our tests on over 100 crystals, our DFT code's and VASP's mean charges of an element differed by 0.01 e in the median, and by about 0.3 e at most, in perchlorates, where our DFT code's match a calculation with all the electrons."}, "notes": ["A Bader charge is not an oxidation state: in a salt it's usually smaller, and in an alloy it also counts how the atoms share the space.", "Our own script averages the atoms' charges, and gives any maximum of the density on a bond between two like atoms of a non-metal or metalloid to those atoms.", "Electrons between the atoms, as in an electride, count as an atom's unless the density has a maximum there."], "structure": {"cell": {"a": 7.061, "c": 3.068}, "sites": [["Sc", "2a", 0, 0, 0], ["Ru", "4g", 0.1545, 0.6545, 0], ["Al", "4h", 0.3598, 0.8598, 0.5]], "relaxed_in": "r²SCAN", "starting_structure": "a calculated one from the Alexandria database"}, "values": {"mean_charges_e": {"Sc": 1.45, "Ru": -2.4, "Al": 1.67}, "mean_basin_volumes_Å3": {"Sc": 11.1, "Ru": 25.4, "Al": 7.3}}, "ground_state": {"method": "r²SCAN", "program": "our DFT code", "energy_above_hull_meV_per_atom": 86, "magnetic_order": "none"}, "run_times": {"this_property": ["Our DFT code, r²SCAN single point with Bader charges (10 atoms, 550 k-points): 49 s on 4 vCPUs (Intel Xeon)."]}}